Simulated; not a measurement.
{"formula": "La5PdTe2", "space_group": "Pbam", "property": "Bader charges", "method": {"name": "r²SCAN+rVV10, with Bader's analysis of the density", "program": "our DFT code", "known_error": "In our tests on over 100 crystals, our DFT code's and VASP's mean charges of an element differed by 0.01 e in the median, and by about 0.3 e at most, in perchlorates, where our DFT code's match a calculation with all the electrons."}, "notes": ["Sites are numbered by element in the order of the structure's list, and are given only where an element's atoms differ by 0.05 e or more.", "A Bader charge is not an oxidation state: in a salt it's usually smaller, and in an alloy it also counts how the atoms share the space.", "Our own script averages the atoms' charges, and gives any maximum of the density on a bond between two like atoms of a non-metal or metalloid to those atoms.", "Electrons between the atoms, as in an electride, count as an atom's unless the density has a maximum there.", "The values leave out spin–orbit coupling."], "caution": "The crystal's structure or ground state is in some doubt; see the notes after the results.", "structure": {"cell": {"a": 8.333, "b": 12.893, "c": 4.634}, "sites": [["La", "2a", 0, 0, 0], ["La", "4g", 0.1332, 0.2951, 0], ["La", "4h", 0.204, 0.5631, 0.5], ["Pd", "2c", 0, 0.5, 0], ["Te", "4h", 0.0856, 0.8244, 0.5]], "relaxed_in": "r²SCAN+rVV10", "starting_structure": "a calculated one from the Alexandria database"}, "values": {"mean_charges_e": {"La": 1.03, "Pd": -2.01, "Te": -1.56}, "charges_of_unlike_sites_e": {"La1": 0.64, "La2": 1.2, "La3": 1.05}, "mean_basin_volumes_Å3": {"La": 27.3, "Pd": 34.0, "Te": 39.1}}, "ground_state": {"method": "r²SCAN+rVV10", "program": "our DFT code", "energy_above_hull_meV_per_atom": 56, "magnetic_order": "antiferromagnetic", "kind_of_order_is_decided_in_this_method": false}, "notes_on_the_results": {"notes": ["The remaining notes are on the crystal's structure and ground state.", "The magnetic order is undecided, since the lowest states are too close to rank with confidence. DFT often gives a metal weak moments that the real one lacks, so this one's may not be real."]}, "run_times": {"this_property": ["Our DFT code, r²SCAN+rVV10 single point with Bader charges, with its SCF unconverged (32 atoms, 96 k-points, spin-polarised): 24 min on 16 vCPUs (Intel Xeon).", "Our DFT code, r²SCAN+rVV10 single point with Bader charges (32 atoms, 96 k-points, spin-polarised): 19 min on 32 vCPUs (Intel Xeon).", "Together these used 17 vCPU-hours."]}}